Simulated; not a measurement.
{"formula": "CeAg2Ge2", "space_group": "I4/mmm", "property": "surface energy and work function", "of": {"face": "(1 0 1)", "termination": "half a plane of Ce, with Ag at 1.00 Å beneath it as cut"}, "method": {"name": "r²SCAN on a slab", "program": "dft", "known_error": "In our r²SCAN tests on four faces of Fe and Ni, work functions were 0.25 to 1.0 eV too low, and Fe's mean surface energy matched measurement; other magnets' are untested."}, "notes": ["The slab was started in the crystal's magnetic order, and no other was tried at the face.", "Its f electrons can settle in other orbitals than the crystal's, which isn't checked directly. In our tests that moved a metal's surface energy by about 0.1 J/m², and made an oxide's far too high.", "The surface stress is rough: in our test on one face of a metal, it went from 0.8 to 1.9 N/m with the mesh and the thickness.", "The moments are sizes, for each element's outermost atoms, however deep those lie. Each is within a sphere whose radius is about 0.4 of its atom's shortest bond, so a change in that bond at the face changes the value by that alone.", "The cut leaves half of one plane on each side, and a face that ends in a whole plane can have very different values.", "The cut breaks 15.7 Ce–Ag (3.50 Å), 15.7 Ce–Ge (3.28 Å), 7.8 Ag–Ag (3.05 Å) and 7.8 Ag–Ge (2.65 Å) bonds per nm², for the two new faces together.", "The slab is bare and stoichiometric. A learned potential (PET-OMat) chose its cut and starting positions, from which r²SCAN relaxed it. A reconstruction may have been missed, and no other thickness was tried.", "The remaining notes are on the crystal's structure and ground state.", "r²SCAN leaves the 4f electron of trivalent Ce at the Fermi level, which can make an insulator a metal. A partly filled 4f shell has several states in r²SCAN, and a calculation can end in one that is up to 0.1 eV per atom above the lowest.", "r²SCAN can give a metal moments that are too large, or that the real one lacks, and can choose the wrong order."], "caution": "Some of these results are doubtful; see the notes after them.", "structure": {"cell": {"a": 4.308, "c": 11.046}, "sites": [["Ce", "2a", 0, 0, 0], ["Ag", "4d", 0, 0.5, 0.25], ["Ge", "4e", 0, 0, 0.3897]], "relaxed_in": "r²SCAN", "starting_structure": "a measured one from the Crystallography Open Database", "slab": {"atoms": 30, "thickness_A": 12.0, "surface_cell": {"a": 6.31, "b": 8.62, "gamma": 70.0}}}, "values": {"surface_energy_J_per_m2": 1.15, "work_function_eV": 2.64, "tensile_surface_stress_averaged_over_directions_N_per_m": 0.3, "outer_atoms_move_out_from_slab_middle_A": {"Ce": -0.37}, "moment_within_spheres_of_topmost_atoms_μB": {"Ce": 1.08}, "their_moment_within_spheres_in_the_crystal_μB": {"Ce": 0.95}}, "ground_state": {"method": "r²SCAN", "program": "dft", "energy_above_hull_meV_per_atom": 0, "magnetic_order": "ferromagnetic", "kind_of_order_is_decided_in_this_method": false}, "notes_on_the_results": {"notes": ["Those differ slightly, which adds to the error of any difference between the runs, and can by itself fail a check.", "Another cut of this face gives 1.25 J/m², as the mean of its two sides.", "The remaining notes are on the crystal's structure and ground state.", "The magnetic order is undecided, since the lowest states are too close to rank with confidence.", "The magnetic order is in doubt, since the runs that ranked the orders may have filled the orbitals differently.", "An earlier run with moments ended about 35 meV per atom below the ground state that is given, in a state of the electrons that the final runs didn't find again. So the crystal's energy is probably too high by about that, and the differences between its magnetic orders are in doubt."]}, "run_times": {"this_property": ["The learned potential PET-OMat, first guess at the structure, which DFT may not use (5 atoms): 9 s on 4 vCPUs (AMD EPYC).", "The learned potential PET-OMat, screening and relaxations of candidate slabs, 3 runs (at most 96 atoms): from 19 s (1 face) to 2.3 min (12 faces) on 16 vCPUs, summing to 3.2 min.", "r²SCAN relaxation in a fixed cell, 2 runs (spin-polarised, cell with vacuum): 2.1 min (20 atoms, 45 k-points, 5 steps) and 4.5 min (30 atoms, 30 k-points, 6 steps) on 16 vCPUs (AMD EPYC).", "r²SCAN single point, 5 runs (spin-polarised): from 82 s (5 atoms, 2,184 k-points) to 6.1 min (30 atoms, 63 k-points, cell with vacuum) on 16 vCPUs (AMD EPYC), summing to 15 min.", "r²SCAN relaxation in a fixed cell, 4 runs (spin-polarised, cell with vacuum): from 1.7 min (10 atoms, 81 k-points, 3 steps) to 13 min (15 atoms, 81 k-points, 5 steps) on 16 vCPUs (AMD EPYC), summing to 33 min.", "r²SCAN single point, 3 runs (spin-polarised): from 2.0 min (10 atoms, 169 k-points, cell with vacuum) to 7.5 min (20 atoms, 81 k-points, cell with vacuum) on 16 vCPUs (AMD EPYC), summing to 12 min.", "r²SCAN single point, 4 runs (spin-polarised): from 4.5 min (5 atoms, 2,873 k-points) to 18 min (15 atoms, 169 k-points, cell with vacuum) on 32 vCPUs (AMD EPYC), summing to 46 min.", "r²SCAN single point, with its SCF unconverged, 4 runs (spin-polarised): from 7.3 min (10 atoms, 972 k-points) to 15 min (15 atoms, 169 k-points, cell with vacuum) on 16 vCPUs (AMD EPYC), summing to 38 min.", "Together these used 53 vCPU-hours.", "These runs were for 6 cuts of its faces together."]}}